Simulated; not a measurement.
{"formula": "CeCoSi2", "space_group": "Cmcm", "property": "relaxed structure and formation energy", "method": {"name": "r²SCAN", "program": "dft", "known_error": "On alloys and other crystals with few anions or none in our tests, it missed measured formation enthalpies by 0.05 eV per atom and volumes by 1.5% on average."}, "notes": ["A learned potential took the relaxation's first steps, and DFT finished it. No distortion of lower symmetry was looked for, except any that an order of spins or orbitals brings, so the crystal may be unstable against one.", "The hull is built from a list of measured and predicted phases of these elements, in the same method. Most of those were relaxed by a learned potential and then loosely by DFT, which in a few left the potential's cell as it was.", "In our tests the cohesive energies of 22 transition metals missed by 0.4 eV per atom on average, and a compound carries its elements' errors in proportion.", "The states at the Fermi level are averaged over about 0.1 eV.", "A label such as Si1 counts that element's sites, in the structure's order.", "The formation energy is relative to fcc Ce, ferromagnetic fcc Co (lower in r²SCAN than its usual form) and diamond Si.", "Our list of phases has no other structure of this formula, so none was compared.", "r²SCAN leaves the 4f electron of trivalent Ce at the Fermi level, which can make an insulator a metal. A partly filled 4f shell has several states in r²SCAN, and a calculation can end in one that is up to 0.1 eV per atom above the lowest. r²SCAN puts the magnetic metals Cr, Fe and Co too low in energy beside many of their compounds, so one that has been made can seem unstable, most of all where that element is among its competing phases. In our tests, the formation energies of CoSb, Co₂P, Zr₂Co, HfCo₂, FeGe, FeSi and Cr₃Si lay about 0.1 to 0.2 eV per atom above measured ones, but those of Pt's alloys with Cr or Fe (CrPt₃, FePt, FePt₃ and Fe₃Pt) lay about as far below.", "The moment on Ce is the spin alone, without the orbital moment, which opposes the spin and is usually larger."], "caution": "Some of these results are doubtful; see the notes after them.", "values": {"formation_energy_eV_per_atom": -0.728, "energy_above_hull_meV_per_atom": 0, "cohesive_energy_eV_per_atom": 5.24, "band_gap_eV": 0.0, "states_at_fermi_level_per_eV_per_atom": 0.8, "unenhanced_sommerfeld_coefficient_mJ_per_K2_per_mol_of_atoms": 1.89, "density_g_per_cm3": 6.38, "volume_Å3_per_atom": 16.6, "magnetic_order": "antiferromagnetic", "kind_of_order_is_decided_in_this_method": false, "net_moment_μB_per_formula_unit": 0.0, "dimensions_of_bonding": 3, "is_polar": false, "nearest_neighbours_Å": {"Co–Si": 2.25, "Ce–Si": 3.04}, "neighbours": {"Ce": "10 Si (2 at 3.04, 6 at 3.06 and 2 at 3.19 Å) and 4 Co at 3.06 Å", "Co": "5 Si (1 at 2.25, 2 at 2.32 and 2 at 2.34 Å) and 4 Ce at 3.06 Å", "Si1": "1 Co at 2.25 Å, 2 Si at 2.41 Å and 6 Ce (4 at 3.06 and 2 at 3.19 Å)", "Si2": "4 Co (2 at 2.32 and 2 at 2.34 Å), 4 Si at 2.85 Å and 4 Ce (2 at 3.04 and 2 at 3.06 Å)"}, "shortest_distances_of_other_pairs_Å": {"Co–Co": 3.68}, "lowest_mixture_of_other_formulas": [{"formula": "Ce2Co3Si5", "space_group": "Ibam", "share_of_atoms": 0.625, "formation_energy_eV_per_atom": -0.696, "structure_is_from": "the Materials Project"}, {"formula": "Ce2CoSi3", "space_group": "P6/mmm", "share_of_atoms": 0.375, "formation_energy_eV_per_atom": -0.738, "structure_is_from": "the Materials Project"}], "energy_above_that_mixture_meV_per_atom": -16}, "structure": {"cell": {"a": 4.051, "b": 16.366, "c": 4.006}, "sites": [["Ce", "4c", 0, 0.1098, 0.25], ["Co", "4c", 0, 0.3214, 0.25], ["Si", "4c", 0, 0.4589, 0.25], ["Si", "4c", 0, 0.7503, 0.25]], "relaxed_in": "r²SCAN", "before_relaxation": {"source": "a calculated one from the Materials Project", "space_group": "Cmcm", "cell": {"a": 4.051, "b": 16.364, "c": 4.002}, "sites": [["Ce", "4c", 0, 0.1097, 0.25], ["Co", "4c", 0, 0.3216, 0.25], ["Si", "4c", 0, 0.459, 0.25], ["Si", "4c", 0, 0.7504, 0.25]]}}, "measured": ["Measurements find no magnetic order (quoted by Gordon et al., Office of Naval Research Technical Report No. 30, 1996)."], "notes_on_the_results": {"notes": ["The relaxed crystal is itself among the listed phases, one from the Materials Project, and the Materials Project or the COD lists a sample in its space group.", "The magnetic order is undecided, since the lowest states are too close to rank with confidence. DFT often gives a metal weak moments that the real one lacks, so this one's may not be real."]}, "run_times": {"relaxation_and_ground_state": ["r²SCAN single point, 7 runs (8 atoms): from 19 s (320 k-points, light settings) to 1.9 min (320 k-points, spin-polarised, light settings) on 4 vCPUs (AMD EPYC), summing to 6.3 min.", "r²SCAN single point, 6 runs (spin-polarised): from 43 s (16 atoms, 192 k-points, light settings) to 2.7 min (8 atoms, 672 k-points) on 16 vCPUs (AMD EPYC), summing to 7.3 min.", "r²SCAN relaxation, 2 runs (8 atoms, 270 k-points, spin-polarised, 5 steps): 62 to 87 s each on 16 vCPUs (AMD EPYC).", "r²SCAN single point with band energies (16 atoms, 336 k-points, bands at 186 k-points, spin-polarised): 96 s on 16 vCPUs (AMD EPYC).", "Together these used 3.5 vCPU-hours."]}}